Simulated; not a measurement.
{"formula": "ScAu2Zn2Ga2", "space_group": "R-3m", "property": "plasma frequency and Fermi velocity", "method": {"name": "r²SCAN", "program": "The DFT code and BoltzTraP2 26.3.1", "known_error": "In our tests on 28 metals, its plasma frequencies missed the measured ones by 13% in the median and were mostly too high, most of all in the magnets Fe and FeSn, at 1.7 and 2.6 times the measured."}, "notes": ["BoltzTraP2 interpolated the bands from 169 irreducible k-points. The sums over the Fermi surface are at 300 K, without spin–orbit coupling. The plasma frequency is Drude's, unscreened. All electrons are taken to have one mean free path λ, which isn't calculated. Correlations that make electrons heavier are left out."], "values": {"plasma_frequency_eV": 4.94, "rms_fermi_velocity_1e5_m_per_s": 7.78, "resistivity_times_mean_free_path_1e-16_ohm_m2": 16.2, "lowest_plasma_frequency_eV": 4.73, "highest_plasma_frequency_eV": 5.04, "resistivity_times_mean_free_path_along_best_axis_1e-16_ohm_m2": 16.0, "resistivity_times_mean_free_path_along_worst_axis_1e-16_ohm_m2": 16.6}, "structure": {"cell": {"a": 4.398, "c": 21.72}, "sites": [["Sc", "3a", 0, 0, 0], ["Au", "6c", 0, 0, 0.2542], ["Zn", "6c", 0, 0, 0.1341], ["Ga", "6c", 0, 0, 0.395]], "relaxed_in": "r²SCAN", "starting_structure": "a calculated one from the Alexandria database"}, "ground_state": {"method": "r²SCAN", "program": "dft", "energy_above_hull_meV_per_atom": 26, "magnetic_order": "none"}, "notes_on_the_results": {"notes": ["The plasma frequency is 5.04 eV in the ab plane and 4.73 along c, with a root mean square of 4.94. On their own k-mesh, these sums have 0.27 states per eV and atom at the Fermi level.", "The resistivity times λ is 16.0 × 10⁻¹⁶ Ω m² in the ab plane and 16.6 along c, with a harmonic mean of 16.2."]}, "run_times": {"this_property": ["r²SCAN single point with band energies, 2 runs (7 atoms, 392 k-points): 17 s (bands at 88 k-points) and 21 s (bands at 169 k-points) on 4 vCPUs (AMD EPYC).", "r²SCAN single point with band energies (7 atoms, 392 k-points, bands at 320 k-points): 11 s on 16 vCPUs (AMD EPYC).", "BoltzTraP2, band interpolation and Boltzmann transport, 2 runs (7 atoms, 6 bands): 11 s (88 irreducible k-points) and 11 s (169 irreducible k-points) on 4 vCPUs (AMD EPYC).", "Together these used 6.9 vCPU-minutes."]}}